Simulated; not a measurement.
{"material": "amorphous SnO₂", "defect": "Si in place of Sn", "method": "These results are calculated by density functional theory, in the hybrid HSE06 unless a key names another functional. The film is modelled by 6 periodic cells, with no surface, which were chosen from 8 for a low energy and a wide gap. First the learned potential PET-MAD-S 1.6 quenched them from the melt at about 60 K/ps, with springs to keep hot anions from pairing. r²SCAN then aged each by keeping whichever of over 100 local disturbances lowered it, and r²SCAN+rVV10 relaxed it to zero stress. Plain r²SCAN then relaxed its atoms once more. Each site is a random Sn atom of a cell. The film only relaxes about the defect, and isn't melted or annealed with it, so an impurity that was there during growth may be bonded otherwise. Our plane-wave PAW DFT code relaxed each charge at fixed volume and spin, first in r²SCAN (500 eV) from distorted starts and from the neighbouring charges' structures, and then in HSE06 (450 eV) from the best of those, at the k-point (¼, ¼, ¼), with Γ too for the band edges. Spin–orbit coupling and zero-point motion are left out. Charged cells have Kumagai and Oba's correction, and vertical levels that of Gake et al., both in our own code, with the film's dielectric constants from perturbation theory in r²SCAN, at Γ in one to three of its cells.", "known_error": "In our tests, mostly on vacancies, H and main-group guests in oxides and nitrides, a site's thermodynamic level in HSE06 moved by 0.05 eV in VASP at the same structures (root mean square), by 0.2 in a cell four times as large, and by 0.2 with 60% more starts, which moved a mean of six sites by 0.1. Most hardly moved, and a few by 1 eV or more. Those starts moved HSE06's vertical levels by 0.4 eV, and formation energies in both HSE06 and r²SCAN by 0.2, apart from two sites in Si₃N₄. Where we compared them, HSE06's gaps of such cells lay from about 1.5 eV under measured ones (SiO₂ and AlN) to about 1 over (Nb₂O₅), so whether a level near an edge is in a real film's gap isn't settled.", "check_against_measurements": "In HSE06, eleven vertical levels in amorphous oxides were 0.9 eV from measured absorption, photoemission and detrapping energies (root mean square), which misses our bar of 0.6, though an absorption also has the attraction that these leave out. The error in a change was 1.2 eV, against 2.1 for predicting none. HSE06's thermodynamic levels in two silicate glasses failed against redox potentials in melts: under 80% of pairs were in order, and changes were worse than predicting none. A melt compensates each charge and these cells don't, and the errors follow the defect's charge, by about 1 eV for each unit.", "definitions": "A level is the Fermi level at which two relaxed charges are equal in energy, whatever barrier lies between them. A vertical level keeps the atoms of its first charge, and has no attraction between electron and hole. Each method's edges are its own highest filled and lowest empty levels of the same cell with nothing added. They can be tail states, and they and the film's own traps can lie on the miscoordinated atoms that a fast quench leaves. U is the level at which a charge gains an electron less that at which it loses one. It is given only at sites where every carrier is on or beside the defect, and the spin on the Si changes in both steps with no bond between anions made or broken, so its mean needn't be the difference of the mean levels. A carrier counts as spread if under about half of it lies in a sphere of 15 atoms' volume. So small a cell can't hold a shallow, hydrogen-like state. A state with no unpaired electron is spin-restricted. Each method has its own state of each charge, which is the lowest that it found, except that one with a spread carrier has to be 0.7 eV lower to count, and one with a carrier trapped elsewhere 0.5 eV. Charges that weren't tried can be lower, as the film itself can trap further carriers. A bond is any contact within 0.45 Å of the covalent radii's sum that no third atom bridges at over 80°. Formation energies have the Fermi level at the method's own valence edge, and exchange atoms with Si and grey Sn. They leave out what the glass itself gained, where undoing the defect shows a gain. If the Si held all the change, its formal valence would be the charge plus 4.", "charges_tried": ["+1", "0", "−1", "−2"], "sites": 6, "levels": [{"charges": "+1/0", "above_valence_edge_in_hse06_ev": {"mean": 0.85, "standard_deviation": 0.33, "sites": 6}, "below_conduction_edge_in_hse06_ev": {"mean": 1.45, "standard_deviation": 0.25, "sites": 6}, "above_valence_edge_by_site_in_hse06_ev": [0.99, 0.49, 0.97, 0.53, 0.76, 1.36], "above_valence_edge_where_all_carriers_are_on_or_beside_the_defect_in_hse06_ev": {"mean": 0.82, "standard_deviation": 0.36, "sites": 5}, "above_valence_edge_in_r2scan_ev": {"mean": 0.12, "standard_deviation": 0.26, "sites": 6}, "notes_on_hse06": ["At 5 of the 6 sites the spin changes on the atoms beside the Si, and hardly on the Si itself.", "At 1 of the 6 sites a carrier lies mainly on the film's atoms beyond the defect's first neighbours at charge +1, in a trap that the film has anyway or that the defect made."]}, {"charges": "0/−1", "above_valence_edge_in_hse06_ev": {"mean": 3.42, "sites": 1}, "below_conduction_edge_in_hse06_ev": {"mean": -1.0, "sites": 1}, "above_valence_edge_by_site_in_hse06_ev": [3.42, null, null, null, null, null], "above_valence_edge_in_r2scan_ev": {"mean": 2.33, "sites": 1}, "notes_on_hse06": ["At 5 of the 6 sites there is no value, as a carrier is spread over the cell at charge −1.", "At 1 of the 6 sites it lies above the conduction edge, so charge −1 is at best metastable.", "At 1 of the 6 sites a carrier lies mainly on the film's atoms beyond the defect's first neighbours at charge −1, in a trap that the film has anyway or that the defect made."]}, {"charges": "−1/−2", "above_valence_edge_in_hse06_ev": {"mean": 2.34, "sites": 1}, "below_conduction_edge_in_hse06_ev": {"mean": 0.07, "sites": 1}, "above_valence_edge_by_site_in_hse06_ev": [2.34, null, null, null, null, null], "above_valence_edge_in_r2scan_ev": {"mean": 1.59, "sites": 1}, "notes_on_hse06": ["At 4 of the 6 sites there is no value, as a carrier is spread over the cell at charge −1 and −2.", "At 1 of the 6 sites neither charge is the lowest anywhere in the gap.", "At 1 of the 6 sites a carrier lies mainly on the film's atoms beyond the defect's first neighbours at charge −1 and −2, in a trap that the film has anyway or that the defect made.", "At 1 of the 6 sites there is no value, as a carrier is spread over the cell at charge −1."]}, {"charges": "0/−2", "above_valence_edge_in_hse06_ev": {"mean": 3.02, "standard_deviation": 0.2, "sites": 2}, "below_conduction_edge_in_hse06_ev": {"mean": -0.73, "standard_deviation": 0.37, "sites": 2}, "above_valence_edge_by_site_in_hse06_ev": [2.88, 3.16, null, null, null, null], "above_valence_edge_in_r2scan_ev": {"mean": 2.08, "standard_deviation": 0.17, "sites": 2}, "notes_on_hse06": ["At 4 of the 6 sites there is no value, as a carrier is spread over the cell at charge −2.", "At 2 of the 6 sites it lies above the conduction edge, so charge −2 is at best metastable.", "At 2 of the 6 sites a carrier lies mainly on the film's atoms beyond the defect's first neighbours at charge −2, in a trap that the film has anyway or that the defect made."]}], "vertical_levels": [{"from_charge": "+1", "to_charge": "0", "above_valence_edge_in_hse06_ev": {"mean": 2.49, "standard_deviation": 0.48, "sites": 5}, "below_conduction_edge_in_hse06_ev": {"mean": -0.2, "standard_deviation": 0.4, "sites": 5}, "above_valence_edge_by_site_in_hse06_ev": [null, 2.23, 2.72, 2.0, 2.3, 3.21], "notes_on_hse06": ["At 1 of the 6 sites there is no value, as a carrier lay away from the defect, the orbital nearest the gap wasn't the defect's, the changed state wasn't found on it, or a calculation failed. The mean leaves such sites out.", "At 3 of the 6 sites it lies within the conduction band."]}, {"from_charge": "0", "to_charge": "+1", "above_valence_edge_in_hse06_ev": {"mean": -0.05, "sites": 1}, "below_conduction_edge_in_hse06_ev": {"mean": 2.42, "sites": 1}, "above_valence_edge_by_site_in_hse06_ev": [null, null, null, null, null, -0.05], "notes_on_hse06": ["At 5 of the 6 sites there is no value, as a carrier lay away from the defect, the orbital nearest the gap wasn't the defect's, the changed state wasn't found on it, or a calculation failed. The mean leaves such sites out.", "At 1 of the 6 sites it lies within the valence band."]}], "states_in_hse06": [{"charge": "+1", "sites_by_where_its_carriers_lie": {"on or beside the defect": 5, "some trapped elsewhere in the film": 1}, "sites_where_it_is_the_lowest_of_the_charges_tried_somewhere_in_the_gap": 6, "sites_by_unpaired_electrons": {"1": 6}, "sites_by_element_with_most_spin": {"O": 6}, "the_guests_spin_and_bonds_are_of": "the 5 of these sites with no carrier elsewhere", "spin_on_the_added_Si_where_the_state_has_unpaired_electrons": {"mean": -0.01, "standard_deviation": 0.0, "sites": 5}, "bonds_of_the_added_Si": {"O": {"mean_number": 5.0, "mean_length_angstrom": 1.74}}, "formation_energy_in_r2scan_ev": {"mean": -2.58, "standard_deviation": 0.51, "sites": 6}}, {"charge": "0", "sites_where_it_is_the_lowest_of_the_charges_tried_somewhere_in_the_gap": 6, "sites_by_unpaired_electrons": {"0": 6}, "bonds_of_the_added_Si": {"O": {"mean_number": 4.7, "mean_length_angstrom": 1.73}}, "formation_energy_in_r2scan_ev": {"mean": -2.46, "standard_deviation": 0.56, "sites": 6}}, {"charge": "−1", "sites_by_where_its_carriers_lie": {"some spread over the cell": 5, "some trapped elsewhere in the film": 1}, "sites_where_it_is_the_lowest_of_the_charges_tried_somewhere_in_the_gap": 0, "sites_by_unpaired_electrons": {"1": 1}, "sites_by_element_with_most_spin": {"Sn": 1}, "spin_on_the_added_Si_where_the_state_has_unpaired_electrons": {"mean": 0.0, "sites": 1}, "bonds_of_the_added_Si": {"O": {"mean_number": 4.0, "mean_length_angstrom": 1.65}}, "formation_energy_in_r2scan_ev": {"mean": -0.2, "sites": 1}}, {"charge": "−2", "sites_by_where_its_carriers_lie": {"some spread over the cell": 4, "some trapped elsewhere in the film": 2}, "sites_where_it_is_the_lowest_of_the_charges_tried_somewhere_in_the_gap": 0, "sites_by_unpaired_electrons": {"0": 2}, "bonds_of_the_added_Si": {"O": {"mean_number": 5.0, "mean_length_angstrom": 1.74}}, "formation_energy_in_r2scan_ev": {"mean": 1.49, "standard_deviation": 0.13, "sites": 2}}], "film": {"cells": 6, "atoms_in_a_cell": {"O": 70, "Sn": 35}, "atoms_of_all_its_cells_by_number_of_bonds_in_r2scan": {"O": {"2": 32, "3": 369, "4": 19}, "Sn": {"5": 31, "6": 161, "7": 18}}, "density_in_r2scan_rvv10_g_per_cm3": 6.65, "static_dielectric_constant_in_r2scan": 14.85, "electronic_dielectric_constant_in_r2scan": 4.44, "gap_in_hse06_ev": 2.31, "gap_in_r2scan_ev": 1.22, "cells_found_to_trap_one_hole_stably_with_nothing_added_in_hse06": "6 of 6", "level_of_that_hole_above_valence_edge_in_hse06_ev": {"mean": 0.95, "standard_deviation": 0.16, "sites": 6}, "cells_found_to_trap_one_electron_stably_with_nothing_added_in_hse06": "0 of 6"}, "run_times": ["a batch of r²SCAN relaxations in our DFT code, 124 runs (105 atoms): 14 to 890 s each on 16 vCPUs (AMD EPYC, Intel Xeon).", "a batch of r²SCAN single points in our DFT code, 6 runs (105 atoms): 9 to 14 s each on 16 vCPUs (AMD EPYC).", "a batch of HSE06 relaxations in our DFT code, 41 runs (105 atoms): 71 to 2,453 s each on 16 vCPUs (AMD EPYC).", "a batch of HSE06 single points in our DFT code, 11 runs (105 atoms): 34 to 603 s each on 16 vCPUs (AMD EPYC)."]}